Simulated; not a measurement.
{"formula": "Mg3MoO6", "space_group": "R-3", "property": "Bader charges", "method": {"name": "r²SCAN, with Bader's analysis of the density", "program": "our DFT code", "known_error": "In our tests on over 100 crystals, our DFT code's and VASP's mean charges of an element differed by 0.01 e in the median, and by about 0.3 e at most, in perchlorates, where our DFT code's match a calculation with all the electrons."}, "notes": ["A Bader charge is not an oxidation state: in a salt it's usually smaller, and in an alloy it also counts how the atoms share the space.", "Our own script averages the atoms' charges, and gives any maximum of the density on a bond between two like atoms of a non-metal or metalloid to those atoms.", "The remaining notes are on the crystal's structure and ground state.", "The gap in r²SCAN is typically 20 to 30% too narrow, by our tests."], "caution": "The crystal's structure or ground state is in some doubt; see the notes after the results.", "values": {"mean_charges_e": {"Mg": 1.77, "Mo": 2.92, "O": -1.37}, "mean_basin_volumes_Å3": {"Mg": 4.8, "Mo": 8.2, "O": 14.3}}, "structure": {"cell": {"a": 8.607, "c": 10.115}, "sites": [["Mg", "18f", 0.0429, 0.2701, 0.2063], ["Mo", "3a", 0, 0, 0], ["Mo", "3b", 0, 0, 0.5], ["O", "18f", 0.0214, 0.1865, 0.8861], ["O", "18f", 0.0241, 0.1975, 0.3971]], "relaxed_in": "r²SCAN", "starting_structure": "a calculated one from the Alexandria database"}, "ground_state": {"method": "r²SCAN", "program": "our DFT code", "energy_above_hull_meV_per_atom": 61, "magnetic_order": "none"}, "notes_on_the_results": {"notes": ["The remaining notes are on the crystal's structure and ground state.", "Another structure of this formula, one from Alexandria in space group R3, lies 17 meV per atom below the crystal."]}, "run_times": {"this_property": ["Our DFT code, r²SCAN single point with Bader charges (20 atoms, 196 k-points): 8 s on 16 vCPUs (AMD EPYC)."]}}